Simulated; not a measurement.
{"material": "amorphous SiO₂/largely crystalline HfO₂ with an oxide layer of Hg, at 3.6×10¹⁴ cations/cm²", "family": "thinner and thicker dipole layers between amorphous silica and largely crystalline hafnia", "design": {"dopant": "Hg", "codopant": null, "share": 50, "cations": 4}, "added_cations_1e14_per_cm2": {"Hg": 3.63}, "method": "Learned potentials made this structure. NEP89 quenched the two films, and PET-MAD relaxed them, and then, with every mass set to 25 u, melted the middle of the stack at 5000 K, held it at 3200 K for 4.5 ps, cooled it to 1400 K in 9 ps and then to 100 K, and relaxed it. r²SCAN at 500 eV (PAW, Γ point, dipole correction) then relaxed it for up to 12 steps, towards 0.12 eV/Å. Atoms tagged 0 stayed where the potentials put them, and those tagged 2 moved as one body. The undoped stacks' and crystalline oxides' values were calculated beforehand in the DFT code, with the same PAW files. A threshold shift is the vacuum step of a blank, which is the same stack with a layer of HfO₂, less this stack's. The blank's layer has as many cations as this one. What HSE06 adds to the blank is taken from a blank with eight. No cell was tested for whether bonds still join the silica to the hafnia.", "check_against_measurements": "At this dose the method failed its check. With La, Al and Y, mean shifts from the blank were 0.165 V off, where predicting no shift gives 0.166, though the three came out in the measured order. From the stack with no layer, which wasn't the check's zero, they were 0.05 V off. The measured values were interpolated or scaled from other doses, and the other elements and quantities are unchecked at this one. No measured shift was compared for Hg.", "limits": "There is no silicon channel, gate metal or fixed charge, and the layer was put at the interface by hand. The potentials have no explicit long-range electrostatics. PET-MAD's energies favour large dipoles more than r²SCAN's do, so it probably exaggerates differences between layers. The slab's free faces can set its gap. The melt's height is fixed by an assumed volume for each oxide, which the added thickness mostly repeats.", "note": "This is one small glass. Its step scatters from glass to glass by 0.6 to 1.2 V, depending on the layer, so only the mean of many is a prediction. A state's shares are as the DFT code divides it among the atoms, and another division would give other shares.", "zero_of_the_shifts": "The blank only adds HfO₂ to HfO₂, which should shift nothing, yet its vacuum step lies 0.21 ± 0.05 V from that of the stack with no layer, for an unknown cause. So the zero of these shifts is unsure by about that much, and those from the blank were mostly more negative than the measured ones.", "threshold_shift_of_all_cells_V": {"mean": -0.625, "standard_error": 0.087, "cells": 96, "mean_from_the_stack_with_no_layer": -0.365}, "r2SCAN": {"vacuum_step_hafnia_less_silica_eV": -1.185, "slab_gap_eV": 0.476, "highest_filled_state_shares": {"O": 0.92, "Si": 0.0, "Hf": 0.04, "Hg": 0.04}, "lowest_empty_state_shares": {"O": 0.41, "Si": 0.01, "Hf": 0.02, "Hg": 0.56}, "threshold_shift_V": -0.206, "largest_force_left_eV_per_angstrom": 0.384, "dopants": {"Hg": {"effective_coordination_number": 2.35, "oxygen_bond_angstrom": 2.09, "share_of_its_oxygens_on_Si": 0.56, "share_of_its_oxygens_on_Hf": 0.56}}, "Si_O_Si_bridges": 42, "oxygens_on_one_Si": 12, "O_O_bonds": 0}, "structure_from_the_learned_potentials": {"cell_angstrom": [10.5, 10.5, 28.0], "elements": "O O O O O O O O O O Si O O Si O Si O Si Si Si O O Si O Si Si O O O O O O O O O Si Si Si Si O O O O Si Si Si Si O O O O O O Si O Si Si Si O Si Si O O O Si O O O O O O O O O Hf O O Hf O O O O Hf Hf O Hf Hf O O O O O O O Hf Hf Hf O O O Hf O O O O Hf O O O O O Hf Hf O O O O Hf O O O Hf Hf O O Hf Hf O O O Hf O Hf O O Hf Hf O Hf O Hf O O O Hg Hg O Hg O O Hg O", "tags": "11111101011001100110110011000111111010000000110010101101010001010100000021221212222211112112111112211221111222121222221121212211222221111121221111111111", "positions_angstrom": [[3.091, 6.251, 12.85], [2.235, 4.745, 10.827], [8.961, 9.469, 10.653], [0.71, 0.18, 10.7], [10.168, 4.402, 10.617], [4.501, 10.377, 14.322], [4.453, 9.65, 6.844], [9.691, 6.795, 15.409], [8.537, 1.467, 6.395], [8.749, 6.818, 10.949], [3.521, 5.176, 11.734], [7.376, 3.233, 5.082], [0.946, 4.693, 7.084], [3.503, 9.858, 13.21], [5.941, 0.203, 10.713], [6.876, 3.673, 9.006], [5.668, 2.308, 6.607], [5.819, 9.241, 11.38], [0.972, 0.967, 12.109], [7.638, 4.477, 6.123], [7.582, 4.649, 10.078], [6.978, 2.118, 9.445], [7.037, 1.801, 5.867], [3.736, 7.984, 8.903], [9.946, 1.559, 18.28], [10.086, 10.141, 9.685], [4.227, 7.091, 6.496], [0.634, 2.072, 6.676], [2.06, 8.692, 6.977], [9.528, 9.455, 15.424], [4.262, 3.92, 12.419], [4.457, 5.98, 10.673], [7.113, 8.841, 12.252], [1.159, 2.521, 11.643], [7.374, 8.172, 14.874], [10.15, 5.696, 7.108], [8.967, 8.067, 14.73], [1.544, 3.213, 7.413], [5.978, 0.838, 9.254], [6.539, 0.26, 5.49], [0.088, 8.867, 8.81], [5.784, 6.479, 8.473], [7.687, 3.846, 7.621], [4.573, 2.698, 7.733], [3.448, 7.157, 14.143], [4.889, 7.098, 9.635], [0.469, 8.68, 7.228], [9.09, 5.178, 5.983], [5.923, 8.143, 10.235], [5.279, 3.87, 8.648], [4.919, 7.72, 14.314], [10.352, 9.984, 6.452], [2.431, 0.458, 12.676], [8.571, 8.276, 11.721], [9.738, 0.863, 8.582], [1.118, 3.64, 10.481], [5.798, 6.813, 6.865], [9.016, 5.447, 10.108], [4.536, 1.378, 8.689], [9.944, 0.983, 6.982], [3.575, 8.362, 7.314], [9.386, 8.125, 13.105], [6.461, 5.6, 6.036], [10.372, 0.755, 13.246], [6.073, 9.755, 6.707], [4.328, 9.2, 11.975], [9.519, 5.755, 8.601], [6.605, 8.215, 6.555], [3.15, 3.108, 7.072], [6.627, 10.364, 8.123], [1.504, 2.949, 9.001], [10.481, 7.232, 6.711], [4.697, 1.368, 21.1], [1.179, 5.04, 17.265], [1.195, 8.089, 22.49], [1.192, 9.343, 20.907], [8.548, 1.932, 17.519], [6.443, 5.504, 21.39], [2.647, 1.964, 15.472], [1.197, 6.617, 21.102], [6.443, 4.129, 22.86], [8.191, 9.345, 20.907], [9.944, 5.506, 21.39], [4.696, 2.837, 22.492], [1.204, 7.57, 17.242], [9.975, 6.506, 17.441], [1.214, 3.814, 18.823], [3.11, 7.886, 18.808], [8.194, 6.62, 21.1], [4.71, 5.248, 17.36], [6.509, 2.716, 18.916], [1.198, 4.091, 20.91], [6.407, 0.048, 19.288], [6.396, 7.882, 19.203], [2.844, 6.322, 17.416], [1.371, 9.031, 18.688], [6.457, 6.42, 17.692], [2.946, 1.69, 22.918], [2.944, 4.13, 22.868], [6.762, 0.899, 15.337], [4.761, 9.138, 18.74], [9.94, 1.691, 22.917], [2.946, 6.941, 22.918], [5.115, 7.885, 17.002], [8.029, 4.982, 17.217], [2.978, 1.287, 17.263], [4.697, 10.421, 17.127], [6.444, 9.381, 22.865], [8.195, 1.372, 21.091], [4.694, 6.619, 21.098], [3.008, 10.452, 19.268], [9.942, 0.255, 21.391], [4.714, 3.765, 18.723], [6.443, 6.938, 22.917], [9.944, 6.94, 22.916], [4.7, 9.344, 20.905], [4.692, 4.092, 20.909], [2.944, 0.255, 21.39], [1.78, 10.118, 17.068], [9.913, 5.267, 19.21], [1.193, 1.367, 21.107], [6.481, 1.187, 17.402], [4.696, 8.089, 22.49], [0.837, 2.023, 17.593], [2.945, 9.382, 22.859], [8.194, 2.839, 22.486], [8.176, 3.834, 18.81], [6.471, 5.197, 19.313], [8.194, 4.097, 20.904], [6.449, 1.688, 22.914], [8.194, 8.089, 22.491], [9.943, 4.132, 22.861], [6.447, 0.252, 21.389], [2.884, 5.182, 19.259], [2.938, 2.71, 18.806], [8.1, 8.995, 18.754], [5.797, 9.209, 15.487], [10.002, 8.092, 18.911], [1.194, 2.84, 22.494], [9.921, 0.115, 19.041], [2.945, 5.502, 21.394], [9.939, 9.382, 22.862], [9.915, 2.761, 19.401], [4.814, 2.406, 17.179], [8.24, 3.914, 14.291], [1.067, 9.44, 15.095], [7.245, 9.774, 17.137], [3.497, 2.952, 14.008], [2.891, 6.432, 15.436], [8.16, 7.441, 17.466], [8.569, 0.925, 14.347], [2.571, 8.594, 13.791]]}, "structure_after_r2SCAN": {"cell_angstrom": [10.5, 10.5, 28.0], "elements": "O O O O O O O O O O Si O O Si O Si O Si Si Si O O Si O Si Si O O O O O O O O O Si Si Si Si O O O O Si Si Si Si O O O O O O Si O Si Si Si O Si Si O O O Si O O O O O O O O O Hf O O Hf O O O O Hf Hf O Hf Hf O O O O O O O Hf Hf Hf O O O Hf O O O O Hf O O O O O Hf Hf O O O O Hf O O O Hf Hf O O Hf Hf O O O Hf O Hf O O Hf Hf O Hf O Hf O O O Hg Hg O Hg O O Hg O", "tags": "11111101011001100110110011000111111010000000110010101101010001010100000021221212222211112112111112211221111222121222221121212211222221111121221111111111", "positions_angstrom": [[3.024, 6.28, 12.782], [2.281, 4.761, 10.762], [8.94, 9.494, 10.632], [0.694, 0.18, 10.711], [10.196, 4.435, 10.633], [4.649, 10.396, 14.154], [4.453, 9.65, 6.844], [9.752, 6.704, 15.252], [8.537, 1.467, 6.395], [8.746, 6.815, 10.94], [3.543, 5.233, 11.668], [7.376, 3.233, 5.082], [0.946, 4.693, 7.084], [3.58, 9.882, 13.085], [5.948, 0.242, 10.735], [6.876, 3.673, 9.006], [5.668, 2.308, 6.607], [5.848, 9.252, 11.32], [1.061, 0.996, 12.06], [7.638, 4.477, 6.123], [7.6, 4.634, 10.089], [6.982, 2.118, 9.441], [7.037, 1.801, 5.867], [3.736, 7.984, 8.903], [10.055, 1.714, 18.149], [10.084, 10.148, 9.666], [4.227, 7.091, 6.496], [0.634, 2.072, 6.676], [2.06, 8.692, 6.977], [9.583, 9.318, 15.443], [4.333, 3.999, 12.332], [4.52, 6.076, 10.702], [7.103, 8.822, 12.243], [1.161, 2.555, 11.63], [7.381, 7.996, 14.89], [10.15, 5.696, 7.108], [8.96, 8.052, 14.648], [1.544, 3.213, 7.413], [5.978, 0.838, 9.254], [6.539, 0.26, 5.49], [0.088, 8.867, 8.81], [5.784, 6.479, 8.473], [7.687, 3.846, 7.621], [4.573, 2.698, 7.733], [3.422, 7.202, 14.038], [4.924, 7.152, 9.616], [0.469, 8.68, 7.228], [9.09, 5.178, 5.983], [6.002, 8.211, 10.131], [5.279, 3.87, 8.648], [4.917, 7.723, 14.226], [10.352, 9.984, 6.452], [2.548, 0.515, 12.551], [8.555, 8.282, 11.66], [9.738, 0.863, 8.582], [1.142, 3.67, 10.452], [5.798, 6.813, 6.865], [9.022, 5.441, 10.094], [4.536, 1.378, 8.689], [9.944, 0.983, 6.982], [3.575, 8.362, 7.314], [9.372, 8.147, 13.058], [6.461, 5.6, 6.036], [10.558, 0.768, 13.315], [6.073, 9.755, 6.707], [4.345, 9.136, 11.873], [9.519, 5.755, 8.601], [6.605, 8.215, 6.555], [3.15, 3.108, 7.072], [6.627, 10.364, 8.123], [1.504, 2.949, 9.001], [10.481, 7.232, 6.711], [4.795, 1.531, 20.956], [1.249, 5.233, 17.182], [1.292, 8.252, 22.345], [1.29, 9.506, 20.762], [8.654, 2.079, 17.39], [6.541, 5.668, 21.245], [2.724, 2.002, 15.32], [1.295, 6.781, 20.957], [6.541, 4.293, 22.715], [8.288, 9.508, 20.762], [10.042, 5.669, 21.245], [4.794, 3.0, 22.347], [1.324, 7.774, 17.123], [10.159, 6.71, 17.478], [1.326, 3.954, 18.705], [3.188, 8.058, 18.734], [8.292, 6.784, 20.955], [4.806, 5.382, 17.231], [6.602, 2.821, 18.806], [1.295, 4.255, 20.765], [6.535, 0.173, 19.103], [6.45, 8.029, 19.031], [2.978, 6.508, 17.328], [1.466, 9.228, 18.591], [6.49, 6.59, 17.56], [3.044, 1.853, 22.773], [3.042, 4.294, 22.723], [7.005, 1.243, 15.196], [4.823, 9.318, 18.631], [10.037, 1.854, 22.772], [3.044, 7.104, 22.773], [5.066, 7.98, 16.895], [7.965, 4.94, 16.965], [3.088, 1.43, 17.139], [4.798, 10.549, 16.945], [6.542, 9.544, 22.72], [8.292, 1.536, 20.946], [4.792, 6.783, 20.954], [3.115, 10.629, 19.1], [10.04, 0.418, 21.246], [4.814, 3.902, 18.6], [6.541, 7.102, 22.772], [10.042, 7.104, 22.771], [4.798, 9.507, 20.76], [4.789, 4.256, 20.764], [3.042, 0.418, 21.245], [1.845, 10.294, 16.945], [9.945, 5.405, 19.047], [1.291, 1.531, 20.962], [6.572, 1.326, 17.246], [4.794, 8.252, 22.345], [0.926, 2.209, 17.447], [3.042, 9.545, 22.714], [8.292, 3.002, 22.341], [8.254, 3.908, 18.724], [6.609, 5.337, 19.129], [8.292, 4.26, 20.759], [6.547, 1.851, 22.77], [8.291, 8.253, 22.346], [10.04, 4.296, 22.716], [6.544, 0.416, 21.244], [2.99, 5.326, 19.102], [3.04, 2.862, 18.659], [8.163, 9.125, 18.613], [5.795, 9.184, 15.372], [10.11, 8.254, 18.84], [1.292, 3.004, 22.349], [10.028, 0.261, 18.875], [3.043, 5.666, 21.25], [10.037, 9.545, 22.717], [10.013, 2.892, 19.293], [4.924, 2.541, 17.045], [8.885, 4.668, 15.044], [1.146, 9.631, 15.017], [7.282, 9.842, 16.935], [3.548, 3.016, 13.874], [2.883, 6.509, 15.351], [8.282, 7.463, 17.412], [8.776, 1.047, 14.291], [2.605, 8.673, 13.702]]}, "run_times": ["melt and quench of 2 cells with the learned potential PET-MAD, 64 runs (152 atoms): 1,968 to 5,319 s each on 4 vCPUs (AMD EPYC, Intel Xeon).", "r²SCAN relaxation, 122 runs (152 atoms): 125 to 1,780 s each on 16 vCPUs (AMD EPYC, Intel Xeon).", "HSE06 single point, 4 runs (152 atoms): 335 to 426 s each on 16 vCPUs (AMD EPYC)."]}